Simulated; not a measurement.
{"formula": "FeB2", "space_group": "P6_3/mmc", "property": "orbital make-up of the electronic states", "method": {"name": "r²SCAN, with Löwdin's projections of the states", "program": "our DFT code", "known_error": "In our tests on 61 crystals, our DFT code and VASP agreed within 0.05 eV on a centre and 1 point on a share nine times in ten, but another choice of orbitals often changes a share by 10 to 60% of itself, and typically moves a centre by 0.1 eV, or by 0.3 for an early metal's d and 0.7 for a metal's p."}, "notes": ["Our DFT code projects the states on free atoms' orbitals, made orthogonal by Löwdin's method, and our own script averages over energy, so counts and shares are approximate.", "A shell's centre is the mean energy of the middle 80% of its filled states, over all its element's atoms, and its marks are the means around their 10% and 90% points. Its count includes its share of the bonds, so a formally empty shell has one too.", "Energies are from the Fermi level, and states are counted down to −12 eV, or −17 for B 2p. A shell may have gaps between its marks, so its centre is a mean and needn't be a level. Weight in a distant band can pull a mark far out, and the centre too.", "Densities of states are of both spins, and are converged to about 5%, except beside narrow peaks and in dips. Those at the Fermi level are averaged over about 0.1 eV, so beside a steep edge they take in its tail.", "The rest of the states lies in shells that aren't named, such as most elements' outer s, or in no orbital, as between the atoms. Most metals' empty p shells aren't projected on, so their neighbours' counts and shares take in part of that weight.", "The remaining notes are on the crystal's structure and ground state.", "r²SCAN puts the magnetic metals Cr, Fe and Co too low in energy beside many of their compounds, so one that has been made can seem unstable, most of all where that element is among its competing phases.", "r²SCAN can give a metal moments that are too large, or that the real one lacks, and can choose the wrong order."], "caution": "The crystal's structure or ground state is in some doubt; see the notes after the results.", "structure": {"cell": {"a": 2.8, "c": 6.704}, "sites": [["Fe", "2c", "1/3", "2/3", 0.25], ["B", "4f", "1/3", "2/3", 0.5559]], "relaxed_in": "r²SCAN", "starting_structure": "a calculated one from the Alexandria database"}, "values": {"filled_shells": {"Fe 3d": {"electrons_per_atom": 6.8, "centre_eV": -2.82, "lower_mark_eV": -5.8, "upper_mark_eV": -0.9}, "B 2p": {"electrons_per_atom": 2.5, "centre_eV": -5.37, "lower_mark_eV": -10.6, "upper_mark_eV": -2.0}}, "states_at_the_fermi_level_per_eV_per_atom": 0.28, "mean_states_per_eV_per_atom_in_ranges_from_the_fermi_level": {"−1.5 to 0 eV": 0.37, "−0.3 to 0 eV": 0.29, "0 to 0.3 eV": 0.43, "0 to 1.5 eV": 0.4}, "shares_at_the_fermi_level_percent": {"Fe 3d": 76, "B 2p": 20, "the rest": 4}, "states_at_the_fermi_level_per_eV_per_atom_of_its_element": {"Fe 3d": 0.64, "B 2p": 0.082}}, "ground_state": {"method": "r²SCAN", "program": "our DFT code", "energy_above_hull_meV_per_atom": 68, "magnetic_order": "antiferromagnetic"}, "notes_on_the_results": {"notes": ["Within 1.5 eV of the Fermi level the density of states, per eV and atom and averaged over about 0.1 eV, is highest (0.66) at +0.95 eV. It stays above half of that from +0.68 to +1.18 eV. Within 1.5 eV of the Fermi level it is lowest (0.20) at +0.55 eV.", "The remaining notes are on the crystal's structure and ground state.", "Another structure of this formula, one from the Materials Project in space group Pnma, lies 28 meV per atom below the crystal."]}, "run_times": {"this_property": ["Our DFT code, r²SCAN single point with density of states (6 atoms, 1,350 k-points, 7,290-point k-mesh for the density of states, spin-polarised): 18 s on 16 vCPUs (AMD EPYC)."]}}